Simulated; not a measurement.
{"formula": "La4Pd2Ag5", "space_group": "P2/m", "property": "relaxed structure and formation energy", "method": {"name": "r²SCAN", "program": "dft", "known_error": "On alloys and other crystals with few anions or none in our tests, it missed measured formation enthalpies by 0.05 eV per atom and volumes by 1.5% on average. Its competing phases and elements may have used any of our builds. Put on one zero, their energies agreed within 0.13 meV per atom in nine of ten, but about one magnetic run in fifty ended in another state."}, "notes": ["A learned potential took the relaxation's first steps, and DFT finished it. No distortion of lower symmetry was looked for, except any that an order of spins or orbitals brings, so the crystal may be unstable against one.", "The hull is built from a list of measured and predicted phases of these elements, in the same method. Most of those were relaxed by a learned potential and then loosely by DFT, which in a few left the potential's cell as it was.", "In our tests the cohesive energies of 22 transition metals missed by 0.4 eV per atom on average, and a compound carries its elements' errors in proportion.", "The states at the Fermi level are averaged over about 0.1 eV.", "A label such as La1 counts that element's sites, in the structure's order.", "The formation energy is relative to double hcp La, fcc Pd (ferromagnetic in r²SCAN, unlike the real metal; the moments lower that metal by about 10 meV per Pd atom) and fcc Ag.", "Our list of phases has no other structure of this formula, so none was compared."], "values": {"formation_energy_eV_per_atom": -0.429, "energy_above_hull_meV_per_atom": 62, "cohesive_energy_eV_per_atom": 3.91, "band_gap_eV": 0.0, "states_at_fermi_level_per_eV_per_atom": 0.67, "unenhanced_sommerfeld_coefficient_mJ_per_K2_per_mol_of_atoms": 1.58, "density_g_per_cm3": 7.91, "volume_Å3_per_atom": 24.96, "magnetic_order": "none", "dimensions_of_bonding": 3, "is_polar": false, "nearest_neighbours_Å": {"Pd–Pd": 2.78, "Pd–Ag": 2.83, "Ag–Ag": 2.84, "La–Pd": 2.92}, "neighbours": {"La1": "4 Pd (2 at 3.13 and 2 at 3.17 Å), 6 Ag (2 at 3.24, 2 at 3.31 and 2 at 3.38 Å) and 6 La at 3.95 to 4.06 Å", "La2": "2 Pd at 2.92 Å (86° apart), 8 Ag at 3.23 to 3.42 Å and 5 La at 3.99 to 4.06 Å", "Pd": "1 Pd at 2.78 Å, 2 Ag at 2.83 and 2.86 Å and 6 La (2 at 2.92, 2 at 3.13 and 2 at 3.17 Å)", "Ag1": "4 Ag (2 at 2.84 and 2 at 2.91 Å) and 4 La at 3.23 Å", "Ag2": "1 Pd at 2.86 Å, 3 Ag (1 at 2.91, 1 at 3.08 and 1 at 3.50 Å) and 6 La (2 at 3.24, 2 at 3.32 and 2 at 3.38 Å)", "Ag3": "1 Pd at 2.83 Å, 3 Ag (1 at 2.84, 1 at 3.08 and 1 at 3.56 Å) and 6 La (2 at 3.27, 2 at 3.31 and 2 at 3.42 Å)"}, "lowest_mixture_of_other_formulas": [{"formula": "LaAg2", "space_group": "Imma", "share_of_atoms": 0.545, "formation_energy_eV_per_atom": -0.3, "structure_is_from": "the Materials Project"}, {"formula": "LaPdAg", "space_group": "Pnma", "share_of_atoms": 0.273, "formation_energy_eV_per_atom": -0.636, "structure_is_by_analogy": true}, {"formula": "LaPd", "space_group": "Cmcm", "share_of_atoms": 0.182, "formation_energy_eV_per_atom": -0.844, "structure_is_from": "the Materials Project"}], "energy_above_that_mixture_meV_per_atom": 62}, "structure": {"cell": {"a": 7.491, "b": 3.99, "c": 9.215, "beta": 94.67}, "sites": [["La", "2m", 0.2556, 0, 0.5725], ["La", "2m", 0.3067, 0, 0.1381], ["Pd", "2n", 0.4279, 0.5, 0.3564], ["Ag", "1b", 0, 0.5, 0], ["Ag", "2n", 0.0453, 0.5, 0.3164], ["Ag", "2n", 0.3227, 0.5, 0.8589]], "relaxed_in": "r²SCAN", "before_relaxation": {"source": "a calculated one from the Alexandria database", "space_group": "P2/m", "cell": {"a": 7.621, "b": 4.08, "c": 9.003, "beta": 93.65}, "sites": [["La", "2m", 0.2619, 0, 0.5852], ["La", "2m", 0.2959, 0, 0.1414], ["Pd", "2n", 0.4215, 0.5, 0.3581], ["Ag", "1b", 0, 0.5, 0], ["Ag", "2n", 0.047, 0.5, 0.3336], ["Ag", "2n", 0.3404, 0.5, 0.8696]]}}, "notes_on_the_results": {"notes": ["No lower state came from starting with parallel or opposed spins."]}, "run_times": {"relaxation_and_ground_state": ["The learned potential PET-MAD, first guess at the structure, which DFT may not use (11 atoms): 14 s on 4 vCPUs (Intel Xeon).", "r²SCAN single point, 3 runs (11 atoms): from 15 s to 19 s (both of those: 120 k-points, light settings) on 4 vCPUs (AMD EPYC), summing to 52 s.", "r²SCAN single point, 9 runs: from 12 s to 33 s (both of those: 11 atoms, 120 k-points, spin-polarised, light settings) on 16 vCPUs, summing to 3.0 min.", "r²SCAN relaxation (11 atoms, 140 k-points, 9 steps): 26 s on 16 vCPUs (AMD EPYC).", "r²SCAN single point with band energies (11 atoms, 168 k-points, bands at 251 k-points): 24 s on 16 vCPUs (AMD EPYC).", "Together these used 66 vCPU-minutes."]}}